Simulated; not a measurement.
{"material": "amorphous SiO₂/largely crystalline HfO₂ with an oxide layer of Tl, at 10.9×10¹⁴ cations/cm²", "family": "thinner and thicker dipole layers between amorphous silica and largely crystalline hafnia", "design": {"dopant": "Tl", "codopant": null, "share": 50, "cations": 12}, "added_cations_1e14_per_cm2": {"Tl": 10.88}, "method": "Learned potentials made this structure. NEP89 quenched the two films, and PET-MAD relaxed them, and then, with every mass set to 25 u, melted the middle of the stack at 5000 K, held it at 3200 K for 4.5 ps, cooled it to 1400 K in 9 ps and then to 100 K, and relaxed it. r²SCAN at 500 eV (PAW, Γ point, dipole correction) then relaxed it for up to 12 steps, towards 0.12 eV/Å. Atoms tagged 0 stayed where the potentials put them, and those tagged 2 moved as one body. The undoped stacks' and crystalline oxides' values were calculated beforehand in the DFT code, with the same PAW files. A threshold shift is the vacuum step of a blank, which is the same stack with a layer of HfO₂, less this stack's. The blank's layer has as many cations as this one. What HSE06 adds to the blank is taken from a blank with eight. No cell was tested for whether bonds still join the silica to the hafnia.", "check_against_measurements": "At this dose the method failed its check. With La, Al and Y, mean shifts from the blank were 0.37 V off, where predicting no shift gives 0.29, though the three came out in the measured order. From the stack with no layer, which wasn't the check's zero, they were 0.20 V off. The measured values were interpolated or scaled from other doses, and the other elements and quantities are unchecked at this one. No measured shift was compared for Tl.", "limits": "There is no silicon channel, gate metal or fixed charge, and the layer was put at the interface by hand. The potentials have no explicit long-range electrostatics. PET-MAD's energies favour large dipoles more than r²SCAN's do, so it probably exaggerates differences between layers. The slab's free faces can set its gap. The melt's height is fixed by an assumed volume for each oxide, which the added thickness mostly repeats.", "note": "This is one small glass. Its step scatters from glass to glass by 0.6 to 1.2 V, depending on the layer, so only the mean of many is a prediction. A state's shares are as the DFT code divides it among the atoms, and another division would give other shares.", "zero_of_the_shifts": "The blank only adds HfO₂ to HfO₂, which should shift nothing, yet its vacuum step lies 0.41 ± 0.05 V from that of the stack with no layer, for an unknown cause. So the zero of these shifts is unsure by about that much, and those from the blank were mostly more negative than the measured ones.", "threshold_shift_of_all_cells_V": {"mean": -1.462, "standard_error": 0.076, "cells": 119, "mean_from_the_stack_with_no_layer": -1.042}, "r2SCAN": {"vacuum_step_hafnia_less_silica_eV": 2.217, "slab_gap_eV": 1.176, "highest_filled_state_shares": {"O": 0.56, "Si": 0.0, "Hf": 0.03, "Tl": 0.41}, "lowest_empty_state_shares": {"O": 0.35, "Si": 0.06, "Hf": 0.0, "Tl": 0.58}, "threshold_shift_V": -2.917, "largest_force_left_eV_per_angstrom": 0.114, "dopants": {"Tl": {"effective_coordination_number": 2.83, "oxygen_bond_angstrom": 2.555, "share_of_its_oxygens_on_Si": 0.46, "share_of_its_oxygens_on_Hf": 0.54}}, "Si_O_Si_bridges": 46, "oxygens_on_one_Si": 4, "O_O_bonds": 0}, "structure_from_the_learned_potentials": {"cell_angstrom": [10.5, 10.5, 31.0], "elements": "O O O O O O Si Si O Si Si O Si Si O O O Si O O O O O Si O Si O O O O O O Si O O Si Si Si O Si O O O O Si O O O Si O O Si Si Si O Si O O O Si O Si O O O Si O O O Si O O O Hf O Hf O O Hf O O O O O Hf Hf O O O O O O Hf O Hf O O O O Hf O O O O O O Hf Hf Hf Hf O O Hf O O O Hf Hf O O O Hf O O O Hf Hf Hf O Hf O O O Hf Hf O O Hf O O O O O Hf O Tl O Tl Tl Tl Tl O O Tl Tl Tl O O Tl Tl Tl Tl", "tags": "010010110101110000001111100001100101110110010101000011100010001111111111211221122212122212112112111122211112121122222122212122222121121112112111111111111111111111", "positions_angstrom": [[6.141, 8.973, 7.641], [10.122, 3.775, 12.523], [9.391, 1.949, 9.4], [10.166, 5.298, 6.595], [1.077, 7.89, 10.202], [6.963, 2.756, 8.753], [8.334, 3.195, 9.489], [0.969, 9.638, 13.662], [1.742, 6.793, 5.823], [4.977, 8.468, 10.416], [8.683, 5.002, 7.201], [8.89, 0.423, 11.439], [8.544, 3.314, 12.574], [3.242, 4.016, 14.035], [5.403, 3.307, 6.795], [3.148, 7.397, 7.999], [1.824, 9.548, 8.324], [3.17, 6.574, 6.595], [3.683, 3.306, 8.773], [4.172, 9.455, 9.39], [2.963, 2.552, 13.369], [8.587, 1.962, 13.45], [9.175, 7.929, 11.511], [3.419, 3.133, 10.454], [4.172, 7.013, 10.6], [0.199, 6.823, 6.345], [8.494, 9.266, 6.917], [4.538, 7.1, 5.866], [6.724, 8.22, 5.345], [1.939, 0.202, 12.852], [3.095, 1.589, 10.894], [7.877, 6.436, 6.979], [0.592, 8.653, 8.911], [2.049, 3.942, 10.923], [10.077, 9.801, 9.394], [9.019, 0.385, 9.875], [0.196, 7.546, 11.545], [5.582, 9.919, 13.228], [7.638, 0.006, 9.155], [5.734, 4.352, 12.281], [5.404, 9.119, 11.797], [3.407, 5.007, 6.846], [8.854, 4.558, 8.774], [0.446, 5.95, 11.605], [5.357, 8.448, 6.284], [7.133, 4.021, 13.115], [4.016, 9.436, 6.626], [1.494, 9.244, 15.105], [8.147, 7.855, 6.135], [7.968, 3.675, 6.515], [6.979, 1.038, 6.808], [7.304, 10.127, 7.628], [3.16, 1.204, 12.527], [5.523, 6.249, 10.018], [4.653, 0.728, 12.933], [4.506, 4.257, 7.762], [0.11, 7.644, 7.747], [5.345, 5.358, 8.675], [4.633, 4.69, 13.407], [3.329, 9.028, 8.074], [9.567, 7.525, 5.367], [6.842, 2.643, 7.143], [8.05, 3.292, 11.035], [7.201, 10.258, 13.348], [6.291, 7.671, 9.777], [8.648, 0.4, 13.024], [4.837, 3.476, 11.188], [3.302, 4.044, 15.593], [6.254, 5.522, 11.265], [1.029, 4.574, 12.109], [1.003, 8.271, 12.769], [9.899, 10.18, 13.742], [10.334, 3.702, 25.653], [3.492, 9.386, 20.014], [8.579, 5.511, 20.177], [10.332, 10.392, 24.127], [5.083, 9.274, 23.84], [6.754, 5.426, 21.971], [5.035, 6.765, 21.485], [5.082, 6.552, 23.641], [5.083, 4.022, 23.831], [6.831, 3.703, 25.65], [1.634, 5.581, 19.956], [8.582, 9.277, 23.835], [5.117, 1.494, 21.474], [6.832, 5.141, 24.121], [10.335, 6.508, 25.593], [10.33, 1.259, 25.604], [6.84, 2.608, 21.751], [1.582, 9.272, 23.836], [10.359, 5.338, 21.998], [3.316, 5.427, 22.017], [1.582, 7.8, 25.224], [3.426, 0.068, 21.999], [3.324, 4.055, 20.269], [8.583, 4.027, 23.838], [2.834, 8.663, 18.305], [3.07, 3.652, 18.376], [8.159, 0.227, 19.811], [6.785, 9.302, 20.305], [5.09, 1.301, 23.643], [8.582, 6.555, 23.638], [3.33, 8.948, 25.655], [6.805, 0.078, 21.999], [5.191, 8.08, 19.897], [10.124, 7.373, 17.515], [6.786, 4.148, 20.328], [1.582, 2.553, 25.229], [8.595, 6.288, 18.184], [5.082, 7.801, 25.227], [7.537, 6.792, 16.58], [1.984, 0.245, 19.843], [10.335, 5.139, 24.121], [3.333, 6.506, 25.596], [1.587, 6.55, 23.638], [10.331, 8.95, 25.651], [3.332, 10.386, 24.126], [8.609, 6.948, 21.536], [6.832, 6.509, 25.595], [6.833, 8.95, 25.653], [8.584, 1.307, 23.643], [1.731, 1.292, 21.481], [1.584, 4.02, 23.834], [8.073, 7.882, 19.501], [3.334, 3.7, 25.652], [3.334, 5.138, 24.122], [8.582, 7.805, 25.223], [5.084, 2.555, 25.225], [3.335, 1.258, 25.596], [8.476, 1.333, 21.43], [1.579, 1.3, 23.646], [6.868, 7.966, 21.842], [5.15, 0.128, 19.908], [6.833, 10.393, 24.128], [10.354, 4.338, 20.104], [3.4, 2.586, 21.691], [5.006, 5.37, 20.057], [8.583, 2.554, 25.23], [10.373, 7.884, 21.301], [10.33, 0.57, 21.93], [6.837, 1.26, 25.604], [1.248, 2.982, 20.49], [5.169, 2.897, 19.931], [1.505, 6.753, 21.583], [3.134, 7.915, 21.378], [10.256, 6.768, 15.273], [5.168, 9.101, 14.506], [1.3, 1.782, 8.033], [1.43, 3.076, 16.874], [5.306, 5.963, 17.229], [2.011, 6.508, 17.606], [7.109, 4.549, 18.323], [8.842, 2.946, 20.241], [8.474, 2.59, 17.546], [4.929, 2.609, 17.39], [7.622, 7.242, 13.075], [10.004, 4.675, 18.163], [1.939, 4.831, 13.419], [2.9, 10.39, 16.715], [10.369, 9.613, 18.737], [7.564, 9.09, 16.45], [3.428, 7.428, 14.491]]}, "structure_after_r2SCAN": {"cell_angstrom": [10.5, 10.5, 31.0], "elements": "O O O O O O Si Si O Si Si O Si Si O O O Si O O O O O Si O Si O O O O O O Si O O Si Si Si O Si O O O O Si O O O Si O O Si Si Si O Si O O O Si O Si O O O Si O O O Si O O O Hf O Hf O O Hf O O O O O Hf Hf O O O O O O Hf O Hf O O O O Hf O O O O O O Hf Hf Hf Hf O O Hf O O O Hf Hf O O O Hf O O O Hf Hf Hf O Hf O O O Hf Hf O O Hf O O O O O Hf O Tl O Tl Tl Tl Tl O O Tl Tl Tl O O Tl Tl Tl Tl", "tags": "010010110101110000001111100001100101110110010101000011100010001111111111211221122212122212112112111122211112121122222122212122222121121112112111111111111111111111", "positions_angstrom": [[6.141, 8.973, 7.641], [10.154, 3.856, 12.504], [9.391, 1.949, 9.4], [10.166, 5.298, 6.595], [1.102, 7.923, 10.205], [6.963, 2.756, 8.753], [8.334, 3.196, 9.503], [1.016, 9.746, 13.706], [1.742, 6.793, 5.823], [5.025, 8.483, 10.398], [8.683, 5.002, 7.201], [8.874, 0.435, 11.446], [8.589, 3.373, 12.586], [3.352, 4.097, 14.097], [5.403, 3.307, 6.795], [3.148, 7.397, 7.999], [1.824, 9.548, 8.324], [3.17, 6.574, 6.595], [3.683, 3.306, 8.773], [4.172, 9.455, 9.39], [3.156, 2.63, 13.397], [8.628, 2.007, 13.423], [9.25, 7.955, 11.573], [3.475, 3.169, 10.502], [4.222, 7.036, 10.607], [0.199, 6.823, 6.345], [8.494, 9.266, 6.917], [4.538, 7.1, 5.866], [6.724, 8.22, 5.345], [1.911, 0.354, 12.855], [3.177, 1.625, 10.936], [7.877, 6.436, 6.979], [0.592, 8.653, 8.911], [2.103, 3.974, 10.963], [10.077, 9.801, 9.394], [9.015, 0.379, 9.895], [0.281, 7.615, 11.615], [5.628, 9.866, 13.205], [7.638, 0.006, 9.155], [5.784, 4.428, 12.277], [5.534, 9.201, 11.7], [3.407, 5.007, 6.846], [8.854, 4.558, 8.774], [0.592, 6.032, 11.679], [5.357, 8.448, 6.284], [7.179, 4.086, 13.11], [4.016, 9.436, 6.626], [1.555, 9.469, 15.16], [8.147, 7.855, 6.135], [7.968, 3.675, 6.515], [6.979, 1.038, 6.808], [7.304, 10.127, 7.628], [3.212, 1.255, 12.588], [5.56, 6.265, 10.01], [4.647, 0.647, 12.997], [4.506, 4.257, 7.762], [0.11, 7.644, 7.747], [5.345, 5.358, 8.675], [4.67, 4.819, 13.354], [3.329, 9.028, 8.074], [9.567, 7.525, 5.367], [6.842, 2.643, 7.143], [8.081, 3.31, 11.043], [7.217, 10.304, 13.374], [6.308, 7.679, 9.703], [8.665, 0.432, 13.047], [4.913, 3.526, 11.169], [3.486, 4.17, 15.646], [6.332, 5.55, 11.223], [1.099, 4.628, 12.174], [1.106, 8.393, 12.785], [9.926, 10.232, 13.742], [10.076, 4.234, 26.004], [3.246, 9.913, 20.342], [8.304, 6.027, 20.538], [10.074, 10.924, 24.479], [4.824, 9.806, 24.192], [6.487, 5.948, 22.319], [4.769, 7.279, 21.836], [4.824, 7.084, 23.993], [4.825, 4.555, 24.183], [6.572, 4.235, 26.002], [1.383, 6.099, 20.276], [8.324, 9.81, 24.186], [4.846, 2.014, 21.849], [6.574, 5.673, 24.473], [10.076, 7.04, 25.944], [10.072, 1.791, 25.956], [6.579, 3.135, 22.121], [1.323, 9.805, 24.187], [10.112, 5.847, 22.336], [3.059, 5.944, 22.344], [1.323, 8.332, 25.576], [3.17, 0.592, 22.335], [3.061, 4.569, 20.595], [8.325, 4.56, 24.19], [2.677, 9.242, 18.547], [2.919, 4.196, 18.648], [7.885, 0.754, 20.18], [6.515, 9.823, 20.672], [4.832, 1.834, 23.995], [8.324, 7.087, 23.99], [3.071, 9.48, 26.006], [6.54, 0.607, 22.352], [4.937, 8.597, 20.246], [9.95, 7.854, 17.99], [6.553, 4.647, 20.72], [1.324, 3.086, 25.581], [8.33, 6.828, 18.554], [4.823, 8.334, 25.579], [7.413, 7.256, 16.839], [1.751, 0.772, 20.168], [10.076, 5.671, 24.473], [3.075, 7.038, 25.948], [1.328, 7.082, 23.99], [10.072, 9.482, 26.003], [3.074, 10.919, 24.478], [8.348, 7.46, 21.908], [6.573, 7.041, 25.947], [6.574, 9.483, 26.005], [8.325, 1.839, 23.995], [1.471, 1.809, 21.818], [1.326, 4.552, 24.186], [7.81, 8.41, 19.848], [3.075, 4.232, 26.003], [3.075, 5.67, 24.473], [8.323, 8.337, 25.575], [4.826, 3.087, 25.577], [3.077, 1.79, 25.948], [8.214, 1.856, 21.806], [1.32, 1.832, 23.998], [6.609, 8.489, 22.2], [4.888, 0.659, 20.258], [6.574, 10.925, 24.48], [10.104, 4.853, 20.455], [3.127, 3.116, 22.027], [4.754, 5.893, 20.39], [8.324, 3.086, 25.582], [10.113, 8.387, 21.633], [10.073, 1.094, 22.262], [6.578, 1.792, 25.955], [1.006, 3.489, 20.779], [4.915, 3.41, 20.298], [1.249, 7.254, 21.935], [2.852, 8.43, 21.669], [9.755, 7.408, 15.753], [5.265, 8.9, 14.387], [1.382, 1.785, 8.308], [1.316, 4.027, 16.953], [5.001, 6.169, 17.71], [1.761, 7.136, 17.956], [6.851, 5.022, 18.685], [8.59, 3.466, 20.622], [8.274, 3.175, 17.923], [4.613, 2.696, 17.902], [7.686, 7.26, 13.232], [9.688, 5.185, 18.529], [1.991, 4.828, 13.494], [1.935, 11.015, 17.238], [9.938, 10.107, 19.269], [6.198, 9.298, 16.735], [3.185, 7.482, 14.904]]}, "run_times": ["melt and quench of 2 cells with the learned potential PET-MAD, 64 runs (162 atoms): 2,665 to 5,609 s each on 4 vCPUs (AMD EPYC, Intel Xeon).", "r²SCAN relaxation, 119 runs (162 atoms): 107 to 829 s each on 16 vCPUs (AMD EPYC, Intel Xeon).", "HSE06 single point, 4 runs (162 atoms): 426 to 900 s each on 16 vCPUs (AMD EPYC, Intel Xeon)."]}